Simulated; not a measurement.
{"formula": "BaFeMo2O8", "space_group": "C2/m", "property": "relaxed structure and formation energy", "method": {"name": "r²SCAN+U (U = 2.5 eV on Fe and 2.7 eV on Mo)", "program": "dft", "known_error": "On oxides and halides with a U in our tests, it missed measured formation enthalpies by 0.03 eV per atom and volumes by 1% on average. Its competing phases and elements may have used any of our builds. Put on one zero, their energies agreed within 0.13 meV per atom in nine of ten, but about one magnetic run in fifty ended in another state."}, "notes": ["A learned potential took the relaxation's first steps, and DFT finished it. No distortion of lower symmetry was looked for, except any that an order of spins or orbitals brings, so the crystal may be unstable against one.", "The hull is built from a list of measured and predicted phases of these elements, in the same method. Most of those were relaxed by a learned potential and then loosely by DFT, which in a few left the potential's cell as it was.", "The energies of the metals with a U, and of O₂, F₂ and Cl₂, each have a shift that is fitted to measured formation enthalpies.", "A label such as O1 counts that element's sites, in the structure's order.", "The formation energy is relative to bcc Ba, Fe's fitted energy, Mo's fitted energy and O₂'s fitted energy.", "Our list of phases has no other structure of this formula, so none was compared.", "In our tests on oxides, the gap in r²SCAN with a U missed measured ones by 0.5 eV on average, and was about as often too wide as too narrow.", "r²SCAN+U can choose the wrong magnetic order, or give one to a crystal that really has none.", "With a U, an order of the d orbitals can distort a crystal far more than it really does."], "caution": "Some of these results are doubtful; see the notes after them.", "values": {"formation_energy_eV_per_atom": -2.226, "energy_above_hull_meV_per_atom": 39, "band_gap_eV": 1.94, "gap_is_direct": false, "least_direct_gap_eV": 1.97, "density_g_per_cm3": 4.15, "volume_Å3_per_atom": 17.1, "magnetic_order": "ferromagnetic", "kind_of_order_is_decided_in_this_method": false, "net_moment_μB_per_formula_unit": 4.0, "dimensions_of_bonding": 3, "is_polar": false, "nearest_neighbours_Å": {"Mo–O": 1.75, "Fe–O": 2.08, "Ba–O": 2.78}, "neighbours": {"Ba": "12 O (6 at 2.78 to 2.79 and 6 at 3.31 to 3.35 Å)", "Fe": "6 O (4 at 2.08 and 2 at 2.12 Å) [FeO₆ octahedron, angles 85 to 95°]", "Mo": "4 O (1 at 1.75, 1 at 1.77 and 2 at 1.78 Å) [MoO₄ tetrahedron]", "O1": "1 Mo at 1.77 Å, 1 Fe at 2.12 Å (Mo–O–Fe 160°) and 1 Ba at 2.79 Å", "O2": "1 Mo at 1.75 Å and 3 Ba (1 at 3.31 and 2 at 3.35 Å)", "O3": "1 Mo at 1.78 Å, 1 Fe at 2.08 Å (Mo–O–Fe 158°) and 1 Ba at 2.78 Å"}, "shortest_distances_of_other_pairs_Å": {"Ba–Fe": 3.54, "Ba–Mo": 3.74, "Fe–Mo": 3.79}, "lowest_mixture_of_other_formulas": [{"formula": "BaMoO4", "space_group": "I4_1/a", "share_of_atoms": 0.5, "formation_energy_eV_per_atom": -2.666, "structure_is_from": "the Materials Project"}, {"formula": "Fe2Mo3O12", "space_group": "Pbcn", "share_of_atoms": 0.236, "formation_energy_eV_per_atom": -1.854, "structure_is_from": "the Materials Project"}, {"formula": "Fe2O3", "space_group": "R-3c", "share_of_atoms": 0.139, "formation_energy_eV_per_atom": -1.703, "structure_is_from": "the Materials Project"}, {"formula": "MoO2", "space_group": "P4_2/mnm", "share_of_atoms": 0.125, "formation_energy_eV_per_atom": -2.052, "structure_is_from": "the Materials Project"}], "energy_above_that_mixture_meV_per_atom": 39}, "structure": {"cell": {"a": 9.983, "b": 5.801, "c": 7.087, "beta": 90.79}, "sites": [["Ba", "2a", 0, 0, 0], ["Fe", "2c", 0, 0, 0.5], ["Mo", "4i", 0.335, 0, 0.2441], ["O", "4i", 0.1667, 0, 0.3184], ["O", "4i", 0.3312, 0, 0.9972], ["O", "8j", 0.0792, 0.2464, 0.6833]], "relaxed_in": "r²SCAN+U (U = 2.5 eV on Fe and 2.7 eV on Mo)", "before_relaxation": {"source": "a calculated one from the Alexandria database", "space_group": "P-3m1", "cell": {"a": 5.883, "c": 7.184}, "sites": [["Ba", "1a", 0, 0, 0], ["Fe", "1b", 0, 0, 0.5], ["Mo", "2d", "1/3", "2/3", 0.2455], ["O", "2d", "1/3", "2/3", 0.9982], ["O", "6i", 0.1638, 0.8362, 0.3175]]}}, "notes_on_the_results": {"notes": ["The lowest orders that were compared lie within 1 meV per magnetic atom of each other, so in this method the crystal would order only below about 10 K, if at all, unless other pairs of spins couple more strongly.", "The crystal's relaxation began in space group P-3m1 with 12 atoms in the primitive cell, and didn't keep that symmetry.", "Through its 12 O, Ba shares faces with 2 Fe, and edges with 6 Ba and 6 Mo. Through its 6 O, Fe shares faces with 2 Ba, and corners with 6 Mo. Through its 4 O, Mo shares edges with 3 Ba, and corners with 3 Fe.", "The magnetic order is undecided, since the lowest states are too close to rank with confidence.", "The gap depends on the order: in r²SCAN+U and on the same k-points, another state, with opposed spins and no net moment, has a gap that is 0.16 eV wider.", "Occupations of the d shells' natural orbitals, out of 1 for each spin, with U = 2.5 eV on Fe and 2.7 eV on Mo: Fe, majority 1.00, 0.99 × 2, 0.98 × 2 and minority 0.96, 0.11, 0.09, 0.03 × 2; Mo, majority 0.41 × 2, 0.40 × 3 and minority 0.41, 0.40, 0.39 × 3.", "The electrons with a U may settle in several states, and this is the lowest that a search found in this cell. The orbitals with a U have less symmetry than the starting structure, and the atoms were free to follow.", "The band gap is indirect, from the zone-boundary point k = (0, 0, 0.5) to Γ. Both edges of the gap belong to the minority spin. The least direct gap within one spin lies at Γ. Here k is in the reciprocal axes of the conventional cell."]}, "run_times": {"relaxation_and_ground_state": ["The learned potential PET-OMat, first guess at the structure, which DFT may not use (12 atoms): 10 s on 4 vCPUs (AMD EPYC).", "r²SCAN+U single point (12 atoms, 4×4×4 k-mesh, spin-polarised): 23 s on 4 vCPUs (AMD EPYC).", "r²SCAN+U search for the lowest filling of the orbitals, 3 runs (12 atoms, 18 k-points, spin-polarised, light settings): 13 to 95 s each on 4 vCPUs (AMD EPYC), summing to 2.8 min.", "r²SCAN+U single point, 14 runs: from 10 s (12 atoms, 36 k-points, light settings) to 30 s (24 atoms, 25 k-points, spin-polarised, light settings) on 4 vCPUs (AMD EPYC), summing to 4.0 min.", "r²SCAN+U single point, 3 runs (24 atoms, spin-polarised): from 18 s to 20 s (both of those: 18 k-points, light settings) on 16 vCPUs (AMD EPYC), summing to 56 s.", "r²SCAN+U relaxation, 4 runs (12 atoms, spin-polarised): from 16 s (48 k-points, 5 steps) to 24 s (4×4×4 k-mesh, 7 steps) on 16 vCPUs (AMD EPYC), summing to 77 s.", "r²SCAN+U single point with band energies, 2 runs (12 atoms, 192 k-points, spin-polarised): 15 s (bands at 21 k-points) and 26 s (bands at 108 k-points) on 16 vCPUs (AMD EPYC).", "Together these used 76 vCPU-minutes."]}}